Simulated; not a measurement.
{"formula": "PbLuCuSe3", "space_group": "Cmcm", "property": "large polarons", "method": {"name": "r²SCAN, by Fröhlich's model and Feynman's solution of it, from the band masses, the Born charges and the vibrations at Γ", "program": "dft", "known_error": "In our tests on six simple semiconductors and halides, the electrons' coupling lay within 20% of the value that follows from measurements in five (listed by Devreese, arXiv:cond-mat/0004497) and was half of it in CuCl (whose measured phonon we took from memory), and holes, edges of d or f bands and compounds of Pb, Bi or Po weren't tested."}, "notes": ["Spin–orbit coupling is left out. Where an edge is made of the levels of Pb or Se, other than s levels, it can change that carrier's mass severalfold, and the other values change with the mass.", "Masses are in electron masses, at the polar phonons' energy from each band edge, and α is the Fröhlich coupling. The model leaves out short-range forces, which can trap a carrier whatever its α.", "Here k is in the reciprocal vectors of the cell that is given.", "The remaining notes are on the crystal's structure and ground state.", "r²SCAN puts Cu's and Ag's filled d levels too high, so such a compound's gap is typically 0.6 to 1.1 eV too narrow, and can close.", "With spin–orbit coupling a gap in r²SCAN is usually too narrow, so it needn't be nearer the real one than the gap without."], "caution": "Some of these results are doubtful; see the notes after them.", "structure": {"cell": {"a": 4.012, "b": 13.524, "c": 10.418}, "sites": [["Pb", "4c", 0, 0.2432, 0.25], ["Lu", "4a", 0, 0, 0], ["Cu", "4c", 0, 0.5311, 0.25], ["Se", "4c", 0, 0.922, 0.25], ["Se", "8f", 0, 0.362, 0.5622]], "relaxed_in": "r²SCAN", "starting_structure": "a calculated one from the Materials Project"}, "values": {"electron_frohlich_coupling": null, "electron_polaron_binding_meV": null, "electron_polaron_mass_m_e": null, "hole_frohlich_coupling": null, "hole_polaron_binding_meV": null, "hole_polaron_mass_m_e": null, "mean_longitudinal_polar_phonon_meV": null}, "ground_state": {"method": "r²SCAN", "program": "dft", "energy_above_hull_meV_per_atom": 0, "magnetic_order": "none"}, "notes_on_the_results": {"notes": ["A polar vibration is so soft that the coupling depends on small errors in the forces. The lowest polar one lies at 9 cm⁻¹, and its kinetic energy is 66% Pb, 18% Se and 16% Lu. Adding (2.5 meV)² to the square of each vibration's energy changes the coupling by more than our limit of 8%.", "ε∞ is 10.35 and ε₀ is too large to be sure of, and 1/ε∞ − 1/ε₀, as a mean over directions, is 0.0896. The longitudinal polar modes that screen most lie between 4 and 24 meV. One mean stands for them only roughly. Of all this, only ε∞ counts as a value.", "Electrons, at a point near k = (0.37, 1, 0): the conductivity mass is 0.48, and α uses ⟨√m⟩² = 0.51. Summed over the polar modes, α is 2.31, and with a mean phonon of 12 meV the length √(ħ/2mω) is 24.6 Å. The polaron is bound by 29.1 meV, and its mass is 0.79. By direction and band, the masses run from about 0.32 to 1.0 or more, so one mass stands for them only roughly. At 0.31 Å⁻¹ from this edge the band is still within 0.03 eV of it, where even the heaviest fitted mass would put it 0.37 eV away. So the band is flatter along that way than the model takes it to be, or has another valley there, and these carriers' values are rough. None of these numbers for the electrons counts as a value, since they rest on that soft vibration.", "Holes, at the zone-boundary point k = (0, 1, 0): the conductivity mass is 0.63, and α uses ⟨√m⟩² = 0.78. Summed over the polar modes, α is 2.84, and with a mean phonon of 12 meV the length √(ħ/2mω) is 19.9 Å. The polaron is bound by 36.1 meV, and its mass is 1.5. With the band's anisotropy, the coupling is taken to add to the polaron's mass as α = 3.72 would in a round band. By direction and band, the masses run from about 0.28 to 2.1 or more, so one mass stands for them only roughly. Another valley at Γ, 0.10 eV further from the gap, is left out. None of these numbers for the holes counts as a value, since they rest on that soft vibration.", "The lowest vibration at Γ, at 5 cm⁻¹, is too near zero to tell whether the crystal would distort.", "With so narrow a calculated gap, ε∞ and a light band's mass can be far off, and the polarons' values with them."]}, "run_times": {"this_property": ["r²SCAN DFPT Γ-point phonons, permittivity and Born charges with their ground state (12 atoms, 81 k-points, further k-points of its own for the field's response): 1.9 min on 16 vCPUs (AMD EPYC).", "r²SCAN DFPT Γ-point phonons with their ground state (12 atoms, 192 k-points): 93 s on 16 vCPUs (AMD EPYC).", "r²SCAN single point with band energies (12 atoms, 48 k-points, bands at 99 k-points): 16 s on 16 vCPUs (AMD EPYC).", "r²SCAN single point with band energies, 6 runs (12 atoms, 48 k-points): from 14 s (bands at 1 k-point) to 29 s (bands at 56 k-points) on 4 vCPUs (AMD EPYC), summing to 2.0 min.", "Together these used 67 vCPU-minutes."]}}